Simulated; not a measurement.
{"material": "amorphous Nb₃₉Ti₃₆Ba₂₅ oxide", "family": "optical oxide films and glasses", "design": {"base": "Ti", "second": "Ba", "second_percent": 25, "third": "Nb", "third_percent": 39, "fourth": null, "fourth_percent": 0}, "nominal_atomic_percent": {"Ba": 8.49, "Nb": 13.24, "O": 66.04, "Ti": 12.22}, "method": "One cell of this glass, which learned potentials quenched from the melt and DFT then relaxed. One cell's values scatter about the glass's. Springs kept the hot anions from pairing. So fast a quench leaves more disorder than a real glass has, and the composition may really crystallise or unmix. VASP then calculated the cells in r²SCAN+rVV10 at one k-point, without spin. A cell counts as relaxed if no force is over 0.15 eV/Å. A learned potential proposes how the ions follow a strain or a field, and directions in which it slides are pinned. That can leave one cell's modulus a fifth too high. The moduli are Voigt's averages, an upper bound. Neighbours are counted within 1.32 times the cation's usual distance to its three nearest anions, and their means are over the cations. The mean bond length averages each kind of bond's median. The formation energy is from the elements' crystals and molecules, whose runs had their own cutoff and k-meshes, with no correction. The electrons' responses are plain r²SCAN's. The spectrum is of independent electrons on a finer mesh, with the empty bands raised by HSE06's shift. Tauc's line is fitted where α is 30,000 to 200,000 per cm, and no gap is given where it ends well below the cells' lowest transitions. The index is at 633 nm, from ε∞ in a finite field, with that spectrum's dispersion.", "check_against_measurements": {"summary": "Against measurements on dense films and bulk glasses of oxides and oxynitrides, this method's mean error, and its root-mean-square error in a change, were: density 1% low and 5% (45 cases); Young's modulus 18% low and 21% (29 cases); index 1% high and 3% (34 cases); dielectric constant κ 3% low and 37% (76 cases); Tauc gap 13% low and 23% (31 cases, and 1 with no value). Over amorphous materials of all sorts, they were 1% high and 2% for 50 bond lengths, and 1% high and 13% for 53 coordination numbers. No formation energy or thermal conductivity was compared.", "properties": {"density": {"bar": "met", "least_change_taken_as_resolved": "12%"}, "Young's modulus": {"bar": "missed, with an error in a change of 21% (23% among films), against a bar of 11% and 64% for predicting no change", "least_change_taken_as_resolved": "26%"}, "refractive index": {"bar": "missed, with an error in a change of 4.1% among films, against a bar of 3.5% and 19% for predicting no change", "least_change_taken_as_resolved": "7%"}, "dielectric constant κ": {"bar": "missed, with an error in a change of 37% (45% among films), against a bar of 15% and 90% for predicting no change", "least_change_taken_as_resolved": "57%"}, "Tauc gap": {"bar": "missed, with an error in a change of 23%, against a bar of 9% and 39% for predicting no change", "least_change_taken_as_resolved": "26%"}, "mean bond length": {"bar": "missed, with an error in a change of 2.7% among films, against a bar of 2% and 22% for predicting no change", "least_change_taken_as_resolved": "4%"}, "mean coordination number": {"bar": "missed, with an error in a change of 13% (15% among films), against a bar of 10% and 69% for predicting no change", "least_change_taken_as_resolved": "17%"}}}, "atoms_in_the_cell": {"Ba": 9, "Nb": 14, "O": 68, "Ti": 12}, "density_g_per_cm3": 4.793, "youngs_modulus_gpa": 82.204, "mean_coordination": 6.314, "mean_bond_length_angstrom": 2.247, "formation_energy_ev_per_atom": -3.19, "static_dielectric_constant": 26.801, "refractive_index": 2.136, "tauc_gap_ev": 4.375, "bulk_modulus_gpa": 71.262, "shear_modulus_gpa": 31.43, "electronic_dielectric_constant": 4.352, "hse06_gap_between_levels_at_gamma_ev": 4.144, "failures": [], "structure_from_the_learned_potential": {"cubic_cell_side_angstrom": 11.402, "positions_angstrom": {"Ba": [[0.057, 4.951, 4.076], [5.08, 2.895, 6.621], [5.507, 6.62, 8.882], [2.158, 6.935, 0.476], [7.542, 6.344, 1.131], [4.951, 10.395, 5.493], [9.544, 1.412, 9.812], [7.824, 10.812, 2.134], [11.059, 6.046, 8.312]], "Nb": [[3.267, 6.976, 5.958], [8.629, 8.148, 5.331], [11.072, 1.071, 2.16], [3.507, 4.627, 3.234], [2.757, 3.891, 9.49], [6.083, 0.035, 9.693], [2.978, 9.658, 8.652], [8.878, 2.993, 6.179], [5.595, 2.98, 10.688], [5.208, 1.72, 2.854], [10.793, 4.348, 0.086], [4.665, 9.519, 0.894], [8.873, 8.964, 10.305], [10.638, 8.475, 2.27]], "O": [[7.505, 7.007, 6.273], [4.648, 4.043, 9.103], [7.343, 4.604, 3.078], [10.263, 8.097, 6.208], [6.077, 8.731, 2.051], [7.107, 1.868, 3.025], [4.625, 10.007, 9.401], [9.474, 1.106, 5.665], [8.032, 10.616, 10.338], [2.022, 0.007, 9.504], [6.454, 4.558, 10.866], [5.464, 2.443, 1.104], [7.577, 7.719, 10.114], [10.991, 10.553, 10.265], [1.056, 9.349, 7.578], [4.715, 7.827, 4.993], [11.288, 10.423, 5.424], [2.8, 6.101, 4.189], [3.115, 2.055, 2.286], [4.884, 1.403, 9.334], [9.228, 6.145, 4.586], [4.519, 8.051, 11.261], [2.284, 3.496, 4.303], [6.883, 7.084, 3.805], [9.357, 8.643, 0.7], [0.207, 1.575, 3.923], [7.363, 4.162, 5.972], [9.407, 1.688, 1.599], [0.456, 8.503, 3.828], [2.062, 11.221, 3.374], [7.028, 1.709, 10.414], [0.97, 0.89, 0.724], [1.142, 3.458, 10.667], [5.216, 11.302, 2.727], [9.379, 10.698, 7.905], [9.931, 3.921, 9.972], [7.846, 9.853, 5.635], [10.166, 8.398, 9.043], [1.723, 1.279, 5.914], [4.75, 6.035, 2.366], [10.965, 6.729, 2.093], [4.115, 5.571, 6.675], [8.216, 1.997, 7.628], [10.305, 3.928, 6.73], [2.33, 5.641, 9.356], [3.516, 3.053, 11.103], [0.942, 9.23, 1.375], [10.493, 10.762, 2.357], [0.322, 3.186, 1.65], [4.96, 3.607, 3.787], [11.262, 6.014, 10.991], [3.57, 8.702, 2.534], [6.667, 10.984, 7.985], [9.13, 8.629, 3.443], [1.946, 8.979, 10.134], [0.132, 0.63, 7.708], [2.487, 4.552, 1.649], [9.303, 4.347, 1.332], [1.328, 6.914, 6.262], [2.43, 9.071, 5.097], [5.854, 10.775, 0.152], [3.219, 11.11, 7.332], [4.091, 1.359, 4.621], [3.07, 10.565, 0.583], [2.341, 2.76, 8.035], [6.719, 0.945, 5.701], [9.355, 3.262, 4.169], [3.605, 8.179, 7.576]], "Ti": [[7.94, 0.141, 6.641], [2.018, 9.486, 3.248], [10.927, 10.108, 8.474], [2.023, 2.749, 0.943], [0.704, 8.702, 5.816], [2.362, 1.61, 4.177], [1.948, 0.952, 7.86], [5.185, 7.551, 3.218], [8.421, 3.206, 2.659], [7.585, 5.584, 4.688], [11.283, 0.691, 5.708], [1.424, 10.491, 11.213]]}}, "structure_relaxed_by_dft": {"cubic_cell_side_angstrom": 11.331, "positions_angstrom": {"Ba": [[0.023, 4.857, 4.092], [4.945, 2.854, 6.555], [5.616, 6.609, 8.709], [2.246, 6.936, 0.462], [7.363, 6.411, 1.019], [4.895, 10.338, 5.471], [9.56, 1.454, 9.791], [7.843, 10.664, 2.553], [10.884, 6.009, 8.175]], "Nb": [[3.208, 6.91, 5.953], [8.422, 7.896, 5.424], [11.075, 1.008, 2.198], [3.509, 4.56, 3.18], [2.778, 3.946, 9.393], [6.113, 11.328, 9.617], [2.992, 9.611, 8.599], [8.692, 2.87, 6.169], [5.581, 2.951, 10.571], [5.167, 1.691, 2.793], [10.753, 4.445, 0.036], [4.726, 9.523, 1.018], [8.882, 8.961, 10.223], [10.53, 8.32, 2.26]], "O": [[7.524, 7.291, 6.845], [4.655, 4.02, 8.991], [7.181, 4.53, 2.72], [10.174, 8.095, 6.106], [6.076, 8.614, 2.291], [7.054, 1.82, 2.959], [4.633, 9.926, 9.367], [9.351, 1.096, 5.533], [8.032, 10.605, 10.122], [1.989, 0.024, 9.461], [6.44, 4.533, 10.754], [5.405, 2.384, 1.059], [7.59, 7.714, 10.044], [10.901, 10.461, 10.202], [1.065, 9.327, 7.499], [4.681, 7.821, 5.086], [11.241, 10.428, 5.357], [2.887, 6.096, 4.127], [3.093, 2.162, 2.296], [4.895, 1.381, 9.249], [9.093, 6.029, 4.799], [4.661, 8.03, 0.004], [2.318, 3.523, 4.364], [6.783, 6.811, 4.142], [9.307, 8.644, 0.703], [0.16, 1.717, 3.939], [7.199, 4.137, 5.943], [9.395, 1.609, 1.634], [0.473, 8.416, 3.779], [1.904, 11.251, 3.259], [7.028, 1.696, 10.349], [0.987, 0.885, 0.706], [1.14, 3.524, 10.584], [5.142, 11.173, 2.67], [9.354, 10.646, 7.723], [9.895, 4.003, 9.849], [7.742, 9.767, 5.401], [10.134, 8.366, 8.931], [1.721, 1.263, 5.882], [4.767, 5.967, 2.335], [10.908, 6.571, 2.073], [4.008, 5.475, 6.651], [8.143, 1.96, 7.664], [10.202, 3.745, 6.616], [2.367, 5.693, 9.293], [3.5, 3.079, 10.998], [0.934, 9.161, 1.329], [10.483, 10.644, 2.462], [0.306, 3.185, 1.617], [4.984, 3.564, 3.757], [11.214, 6.107, 10.838], [3.547, 8.633, 2.602], [6.597, 10.832, 7.86], [9.053, 8.368, 3.386], [1.958, 8.918, 10.071], [0.121, 0.688, 7.678], [2.434, 4.577, 1.623], [9.223, 4.319, 1.212], [1.275, 6.875, 6.186], [2.394, 9.102, 5.04], [5.947, 10.666, 0.168], [3.238, 11.079, 7.311], [4.054, 1.311, 4.551], [3.101, 10.451, 0.599], [2.306, 2.793, 7.966], [6.739, 1.009, 5.641], [9.015, 3.448, 4.088], [3.567, 8.118, 7.545]], "Ti": [[7.88, 11.315, 6.528], [1.993, 9.464, 3.229], [10.89, 10.059, 8.384], [1.984, 2.79, 0.896], [0.634, 8.664, 5.735], [2.327, 1.63, 4.152], [1.949, 0.979, 7.837], [5.103, 7.438, 3.324], [8.346, 3.138, 2.451], [7.573, 5.156, 4.411], [11.187, 0.757, 5.709], [1.42, 10.382, 11.179]]}}, "run_times": ["melt and quench on the learned potential PET-MAD-S 1.6 (with VASP's single points, to correct its pressure), 6 runs (97 to 103 atoms): 5,246 to 9,751 s each on 4 vCPUs (AMD EPYC, Intel Xeon).", "r²SCAN+rVV10 relaxation in VASP, 6 runs (97 to 103 atoms): 612 to 3,934 s each on 16 vCPUs (AMD EPYC, Intel Xeon).", "r²SCAN response to a field in VASP, 4 runs (97 to 103 atoms): 2,637 to 4,621 s each on 16 vCPUs (AMD EPYC).", "r²SCAN+rVV10 force constants in VASP, 4 runs (97 to 103 atoms): 1,378 to 1,878 s each on 16 vCPUs (AMD EPYC).", "r²SCAN+rVV10 elastic constants in VASP, 6 runs (97 to 103 atoms): 1,036 to 2,978 s each on 16 vCPUs (AMD EPYC, Intel Xeon).", "HSE06 levels in VASP, 4 runs (97 to 103 atoms): 359 to 623 s each on 16 vCPUs (AMD EPYC, Intel Xeon).", "r²SCAN optical spectrum in VASP, 4 runs (97 to 103 atoms): 1,091 to 2,087 s each on 16 vCPUs (AMD EPYC, Intel Xeon)."]}